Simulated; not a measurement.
{"formula": "Co2Se3S", "space_group": "C2/m", "property": "magnetic ground state among collinear orders", "method": {"name": "r²SCAN+rVV10", "program": "dft", "known_error": "On metals of V to Ni other than oxides and halides in our tests, it told rightly whether a magnet has a net moment or is an antiferromagnet in 82 of 96, made strong magnets' net moments 14% too large on average, and gave moments to 13 of 22 that have no magnetic order. Its competing phases and elements may have used any of our builds. Put on one zero, their energies agreed within 0.13 meV per atom in nine of ten, but about one magnetic run in fifty ended in another state."}, "structure": {"cell": {"a": 11.772, "b": 3.403, "c": 11.79, "beta": 119.81}, "sites": [["Co", "4i", 0.2477, 0, 0.3693], ["Co", "4i", 0.2474, 0, 0.8669], ["Se", "4i", 0.1278, 0, 0.4829], ["Se", "4i", 0.13, 0, 0.9809], ["Se", "4i", 0.3819, 0, 0.7727], ["S", "4i", 0.3606, 0, 0.2651]], "relaxed_in": "r²SCAN+rVV10", "starting_structure": "a calculated one from the Alexandria database"}, "values": {"magnetic_order": "none", "kind_of_order_is_decided_in_this_method": true, "net_moment_μB_per_formula_unit": 0.0}, "ground_state": {"method": "r²SCAN+rVV10", "program": "dft", "energy_above_hull_meV_per_atom": 76}, "notes_on_the_results": {"notes": ["No lower state came from starting with parallel or opposed spins."]}}